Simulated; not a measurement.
{"formula": "LaRh(BO3)2", "space_group": "R-3", "property": "band gap", "method": {"name": "HSE06, without phonons or spin–orbit coupling, but for the values that name the coupling", "program": "dft"}, "notes": ["If this gap lies between the filled and the empty d levels of Rh, excitations within that shell can absorb light far below it.", "Coordinates of k are in the reciprocal axes of the conventional cell."], "structure": {"cell": {"a": 4.892, "c": 16.406}, "sites": [["La", "3a", 0, 0, 0], ["Rh", "3b", 0, 0, 0.5], ["B", "6c", 0, 0, 0.2349], ["O", "18f", 0.0381, 0.2979, 0.2398]], "relaxed_in": "r²SCAN", "starting_structure": "a calculated one from the Alexandria database"}, "values": {"band_gap_eV": 3.8, "gap_type": "indirect", "valence_top_at": "zone-boundary point k = (0.5, 0, 0.5)", "conduction_bottom_at": "zone-boundary point k = (0, 0.5, 1)", "least_direct_gap_eV": 3.98, "least_direct_gap_at": "zone-boundary point k = (0, 0.5, 1)", "band_gap_with_spin_orbit_eV": 3.79}, "ground_state": {"method": "r²SCAN", "program": "dft", "energy_above_hull_meV_per_atom": 43, "band_gap_eV": 2.23, "magnetic_order": "none"}, "notes_on_the_results": {"notes": ["The gap with spin–orbit coupling is HSE06's, less the 0.01 eV that the coupling takes from the gap in r²SCAN on this structure."], "on_the_method": {"known_error": "In our tests on 13 compounds of Ru, Rh or Os without moments, to which it gave under 2.3 eV, HSE06's gap was always wider than the measured one, by 0.35 eV on average."}}, "run_times": {"this_property": ["HSE06 single point with band energies (10 atoms, 81 k-points, bands at 3 k-points): 15 s on 16 vCPUs (AMD EPYC).", "r²SCAN+SOC single point with band energies (10 atoms, 81 k-points, with a search for the band edges over many further k-points): 8 s on 16 vCPUs (AMD EPYC).", "Together these used 6.1 vCPU-minutes.", "Of these, the runs added for a study of the band edges with spin–orbit coupling (methods run: r²SCAN+SOC) used 2.1 vCPU-minutes.", "A calculation may also rest on runs that weren't added for it."]}}